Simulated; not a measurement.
{"formula": "TiFeP", "space_group": "Pnma", "property": "dilute substitutional solute", "of": {"solute": "Mn"}, "method": {"name": "r²SCAN supercell, relaxed in a fixed cell and corrected for its strain", "program": "dft", "known_error": "In pure non-magnetic metals, plain r²SCAN missed 22 measured heats of solution by 0.13 eV on average and up to 0.5, 32 changes of volume by 0.6 Å³ and up to 3.8, with transition metals' the worst, and 18 bindings with a vacancy by 0.07 eV and up to 0.2, and all three heats at saturation were 0.3 to 0.7 eV too high; no compound was checked; no magnet was checked in this functional."}, "notes": ["One atom of Mn took the place of one of Fe or Ti or P in an antiferromagnetic supercell of 72 atoms that repeats every 9.4 Å, and the atoms were relaxed in the fixed cell. Each of three unlike sites was calculated.", "The remaining notes are on the crystal's structure and ground state.", "r²SCAN puts the magnetic metals Cr, Fe and Co too low in energy beside many of their compounds, so one that has been made can seem unstable, most of all where that element is among its competing phases.", "r²SCAN can give a metal moments that are too large, or that the real one lacks, and can choose the wrong order."], "structure": {"cell": {"a": 6.115, "b": 3.433, "c": 7.19}, "sites": [["Ti", "4c", 0.0344, 0.25, 0.1691], ["Fe", "4c", 0.1356, 0.25, 0.5634], ["P", "4c", 0.2604, 0.25, 0.8688]], "relaxed_in": "r²SCAN", "starting_structure": "a calculated one from the Materials Project"}, "values": {"replaces": "Fe", "heat_of_solution_from_its_element_eV": -0.58, "chemical_potential_of_the_replaced_atom_for_that_heat_from_its_element_eV": -0.33, "heat_of_solution_at_saturation_eV": -0.03, "change_of_volume_Å3_per_solute_atom": 1.2, "solute_moment_μB": 2.4}, "ground_state": {"method": "r²SCAN", "program": "dft", "energy_above_hull_meV_per_atom": 16, "magnetic_order": "antiferromagnetic"}, "notes_on_the_results": {"notes": ["Its heat of solution on Fe is −0.58 eV, counted from antiferromagnetic δ-Mn (space group Im-3m, lower in r²SCAN than its usual form), so dissolving it gives off heat. That is for the growth of the host that favours the solute most, with a chemical potential, counted from the element at 0 K, of −0.33 eV for Fe, in equilibrium with solid TiP from the Materials Project. The heat would be −0.54 eV on Ti and 1.37 eV on P, in the growth that favours each. So those differences needn't be site preferences. The Mn prefers the site of Fe to that of Ti by 0.98 eV where the host is grown poorest in Fe, the site of Ti to that of Fe by 0.21 eV where it is poorest in Ti, and the site of Fe to that of Ti by 1.21 eV where it is poorest in P. At saturation the heat on Fe is −0.03 eV, with chemical potentials, counted from the elements at 0 K, of −0.22 eV for Mn and 0.00 eV for Fe, in equilibrium with solid TiMnP (structure by analogy). That heat depends on how stable solid TiMnP really is, for which only a predicted structure was used. With little or no cost even then, it may dissolve far beyond the dilute limit, or form a compound that isn't listed.", "With the Mn on Fe, relaxing moves the nearest atoms: 4 P by 0.01 Å outwards; 2 Fe by 0.01 Å outwards; 2 Ti by under 0.01 Å. The Mn stays on the site, and as nearest neighbours has 4 P at 2.31 to 2.35 Å, 2 Fe at 2.56 Å and 2 Ti at 2.76 Å. By the cell's stress and the host's bulk modulus, each atom of Mn would swell the crystal by 1.2 Å³, or 10% of a mean atom's volume. The Mn has a moment of 2.43 μB. A real solute's may fluctuate or be screened, which this calculation can't show, and its size and heat depend on it. The cell has a net moment of 0.41 μB, along the solute's.", "On Ti the Mn would change the volume by −0.5 Å³, has a moment of 3.45 μB, and has 5 P at 2.52 to 2.56 Å, 6 Fe at 2.69 to 2.97 Å and 2 Ti at 2.99 Å. On P it would change the volume by +3.7 Å³, has a moment of 2.64 μB, and has 4 Fe at 2.35 to 2.39 Å and 5 Ti at 2.52 to 2.59 Å.", "No site between the atoms was calculated. Each cell was relaxed again after the Mn had been pushed 0.3 Å off its place, so that no symmetry could hold it. That gained no more than 0.02 eV. A lower form may still have been missed. Zero-point motion and the entropy of vibrations are left out.", "The remaining notes are on the crystal's structure and ground state.", "The crystal lies 16 meV per atom above another structure of this formula, one from the Materials Project in space group P-62m."]}, "run_times": {"this_property": ["Choice of a supercell: 2 s on 16 vCPUs (AMD EPYC).", "r²SCAN single point, 12 runs (spin-polarised): from 30 s (12 atoms, 900 k-points) to 9.3 min (72 atoms, 150 k-points) on 16 vCPUs, summing to 39 min.", "r²SCAN relaxation in a fixed cell, 9 runs (72 atoms, 3×3×3 k-mesh, spin-polarised): from 2.4 min (4 steps) to 5.6 min (6 steps) on 16 vCPUs, summing to 32 min.", "Together these used 19 vCPU-hours.", "Its runs, timed or not, include those on the perfect crystal, but not any shared ones behind its elements' energies and its competing phases."]}}